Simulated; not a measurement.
{"formula": "CaLa2Si6", "space_group": "P6/mmm", "property": "relaxed structure and formation energy", "method": {"name": "r²SCAN", "program": "dft", "known_error": "On alloys and other crystals with few anions or none in our tests, it missed measured formation enthalpies by 0.05 eV per atom and volumes by 1.5% on average. Its competing phases and elements may have used any of our builds. Put on one zero, their energies agreed within 0.13 meV per atom in nine of ten, but about one magnetic run in fifty ended in another state."}, "notes": ["A learned potential took the relaxation's first steps, and DFT finished it. No distortion of lower symmetry was looked for, except any that an order of spins or orbitals brings, so the crystal may be unstable against one.", "The hull is built from a list of measured and predicted phases of these elements, in the same method. Most of those were relaxed by a learned potential and then loosely by DFT, which in a few left the potential's cell as it was.", "The states at the Fermi level are averaged over about 0.1 eV.", "The formation energy is relative to fcc Ca, double hcp La and diamond Si.", "Our list of phases has no other structure of this formula, so none was compared."], "structure": {"cell": {"a": 7.103, "c": 4.395}, "sites": [["Ca", "1a", 0, 0, 0], ["La", "2c", "1/3", "2/3", 0], ["Si", "6k", 0.333, 0, 0.5]], "relaxed_in": "r²SCAN", "before_relaxation": {"source": "a calculated one from the Alexandria database", "space_group": "P6/mmm", "cell": {"a": 7.166, "c": 4.325}, "sites": [["Ca", "1a", 0, 0, 0], ["La", "2c", "1/3", "2/3", 0], ["Si", "6k", 0.3331, 0, 0.5]]}}, "values": {"formation_energy_eV_per_atom": -0.563, "energy_above_hull_meV_per_atom": 51, "cohesive_energy_eV_per_atom": 4.78, "band_gap_eV": 0.0, "states_at_fermi_level_per_eV_per_atom": 0.59, "unenhanced_sommerfeld_coefficient_mJ_per_K2_per_mol_of_atoms": 1.38, "density_g_per_cm3": 4.21, "volume_Å3_per_atom": 21.34, "magnetic_order": "none", "dimensions_of_bonding": 3, "is_polar": false, "nearest_neighbours_Å": {"Si–Si": 2.37, "Ca–Si": 3.23, "La–Si": 3.23}, "neighbours": {"Ca": "12 Si at 3.23 Å", "La": "12 Si at 3.23 Å", "Si": "3 Si at 2.37 Å, 2 Ca at 3.23 Å and 4 La at 3.23 Å"}, "lowest_mixture_of_other_formulas": [{"formula": "CaLaSi4", "space_group": "I-4m2", "share_of_atoms": 0.667, "formation_energy_eV_per_atom": -0.568, "structure_is_from": "the Materials Project"}, {"formula": "LaSi2", "space_group": "I4_1/amd", "share_of_atoms": 0.333, "formation_energy_eV_per_atom": -0.705, "structure_is_from": "the Materials Project"}], "energy_above_that_mixture_meV_per_atom": 51}, "notes_on_the_results": {"notes": ["The relaxed crystal is itself among the listed phases, one from Alexandria.", "No moments survive from a start with parallel spins."]}, "run_times": {"relaxation_and_ground_state": ["The learned potential PET-MAD, first guess at the structure, which DFT may not use (9 atoms): 11 s on 4 vCPUs (Intel Xeon).", "r²SCAN single point, 4 runs (9 atoms): from 6 s (200 k-points, spin-polarised, light settings) to 13 s (539 k-points) on 4 vCPUs, summing to 40 s.", "r²SCAN relaxation (9 atoms, 243 k-points, 5 steps): 16 s on 4 vCPUs (Intel Xeon).", "r²SCAN relaxation (9 atoms, 539 k-points, 4 steps): 8 s on 16 vCPUs (AMD EPYC).", "r²SCAN single point with band energies (9 atoms, 324 k-points, bands at 130 k-points): 6 s on 16 vCPUs (AMD EPYC).", "Together these used 8.2 vCPU-minutes."]}}